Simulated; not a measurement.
{"formula": "(H3O)Al(H5O2)F5·2H2O", "space_group": "Pc", "property": "Bader charges", "method": {"name": "r²SCAN+rVV10, with Bader's analysis of the density", "program": "our DFT code", "known_error": "In our tests on over 100 crystals, our DFT code's and VASP's mean charges of an element differed by 0.01 e in the median, and by about 0.3 e at most, in perchlorates, where our DFT code's match a calculation with all the electrons."}, "notes": ["A Bader charge is not an oxidation state: in a salt it's usually smaller, and in an alloy it also counts how the atoms share the space.", "Our own script averages the atoms' charges, and gives any maximum of the density on a bond between two like atoms of a non-metal or metalloid to those atoms.", "The remaining notes are on the crystal's structure and ground state.", "The gap in r²SCAN+rVV10 is typically 20 to 30% too narrow, by our tests."], "values": {"mean_charges_e": {"Al": 2.64, "O": -1.26, "H": 0.66, "F": -0.86}, "mean_basin_volumes_Å3": {"Al": 3.0, "O": 17.8, "H": 1.4, "F": 14.4}}, "structure": {"cell": {"a": 7.798, "b": 3.635, "c": 13.51, "beta": 108.46}, "sites": [["Al", "2a", -0.0009, 0.017, 0.0008], ["O", "2a", 0.1544, 0.3878, 0.7855], ["O", "2a", 0.4704, 0.3087, 0.1751], ["O", "2a", 0.5001, 0.3542, 0.4966], ["O", "2a", 0.5375, 0.3173, 0.8339], ["O", "2a", 0.8506, 0.3864, 0.216], ["H", "2a", 0.1671, 0.2188, 0.7307], ["H", "2a", 0.1678, 0.2412, 0.8497], ["H", "2a", 0.3463, 0.2109, 0.1543], ["H", "2a", 0.3911, 0.2003, 0.4792], ["H", "2a", 0.4849, 0.4365, 0.1142], ["H", "2a", 0.5065, 0.4831, 0.7632], ["H", "2a", 0.5217, 0.4548, 0.8956], ["H", "2a", 0.606, 0.1915, 0.519], ["H", "2a", 0.6623, 0.2133, 0.8515], ["H", "2a", 0.8336, 0.2431, 0.1509], ["H", "2a", 0.8326, 0.2178, 0.2692], ["H", "2a", 1.003, 0.4964, 0.251], ["F", "2a", 0.1501, 0.0231, 0.1316], ["F", "2a", 0.1887, 0.0199, 0.952], ["F", "2a", 0.8067, 0.0243, 0.0477], ["F", "2a", 0.8437, 0.0244, 0.8693], ["F", "2a", 0.9975, 0.4809, 0.4997]], "relaxed_in": "r²SCAN+rVV10", "starting_structure": "a calculated one from the Materials Project"}, "ground_state": {"method": "r²SCAN+rVV10", "program": "our DFT code", "energy_above_hull_meV_per_atom": 0, "magnetic_order": "none"}, "run_times": {"this_property": ["Our DFT code, r²SCAN+rVV10 single point with Bader charges (46 atoms, 120 k-points): 23 s on 16 vCPUs (AMD EPYC)."]}}